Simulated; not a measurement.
{"film": "amorphous In–Zn oxide (In:Zn = 2:1)", "defect": "an oxygen vacancy", "series": "Oxygen vacancies in amorphous In–Zn oxide (In:Zn = 2:1), from site to site", "method": "Plane-wave PAW DFT in our DFT code, at the one k-point (¼, ¼, ¼) and at the film's own fixed lattice. r²SCAN found the structures, with the middle of a smooth cutoff at 330 eV in the searches and then at 540 eV. HSE06, DD-PBE0 and HISS are single points at those structures, at 510 eV. DD-PBE0 has 1/ε∞ = 0.246 of exact exchange, by the film's calculated ε∞, and HISS is a double range-separated hybrid. An even number of electrons was relaxed without spin, and then tested for a lower magnetic state in r²SCAN, but in the hybrids only at saddles with a narrow gap. \"HSE06, relaxed\" is no single point, but has each structure converged again in HSE06. At each charge DFT relaxed starting structures about the site, and for a full shell that stayed there a learned potential proposed more. The lowest form at the site was taken, which needn't be the lowest in the cell. Where hops were searched, it then settled, step by step, into any lower minimum that it reaches with its electrons kept, either over less than 0.2 eV or, if that minimum is no hop away, by a way no higher than its lowest hop. Values are for the settled form unless they say otherwise. A vacancy lies at that O site of the perfect film which is left over when all O are matched to those by the least movement, so it can move while trapped electrons stay on some of the same metals. An ionised one often settles at another site, and its main level then includes that move. Annealing, which wasn't done, would let an ionised one find lower sites and the glass close up further about it, and so raise its levels. A formation energy has the Fermi level at the conduction edge, counts O from ½O₂ and H from ½H₂ at rest, and has Kumagai and Oba's correction for a charge's images. A level (q/q′) is the Fermi level at which those charges tie. Levels are counted from the same method's conduction edge in the perfect cell, with its atoms at rest, so a negative one is in the gap and a positive one in the band. That edge is at Γ, from a 2×2×2 mesh. Electrons that spread over more than a quarter of the atoms are the band's, and give no value. Atoms' shares and charges, lengths and harmonic wavenumbers are r²SCAN's. A free energy adds the ideal gas and three modes for each atom that comes or goes, and no other change in the film's vibrations or edges. To see whether the glass itself had relaxed, each full shell's form was undone, with any missing O put back in the best of up to 25 holes. A form one hop away wasn't, and may include such a gain. It's the end of one of the lowest few hops, and others may end lower. In, Ga and Zn count as bonded to O within 2.65, 2.35 and 2.5 Å, and to H within 2.45, 2.2 and 2.25. A bond to O is broken or made if it passes that by 0.15 Å on both sides. Coordinates are in Å from the O, the vacant site, the H or the middle of two H.", "film's_making": "The film is modelled by 8 cubic, periodic and stoichiometric cells of 168 atoms, with no surface and no hydrogen of their own. A learned potential cooled each from a melt, at 30 K/ps from 1,900 to 700 K, at no pressure. Most compositions were cooled more slowly, but those like this one then tend to crystallise. r²SCAN relaxed the cells to zero pressure, though a cube keeps a shear stress of about 1 GPa, and aged them: it put a vacancy (neutral, and +2) or a proton at each O, or a hydride beside each metal atom, relaxed, undid that and relaxed again, and kept any form that was over 0.04 eV lower with no O–O or metal–metal bond. A wider search can still find lower ones. A sputtered or ALD film isn't made so, and its structure may differ.", "known_errors": "At 34 sites r²SCAN's search was repeated with twice the effort and another seed. Of their 60 forms, 49 kept their energy within 0.05 eV. Seven came out lower, by up to 0.4 eV (about 30% of r²SCAN's gap), and four higher, by up to 0.75. Forms in five compositions were relaxed again in cells eight times as large, in r²SCAN at the lower cutoff and with no new search. Some bare vacancies then gave their electrons to the band, and fell by 0.4 to 1.5 eV (30% of r²SCAN's gap or more), so the small cell can hold forms that a film wouldn't. They were all three neutral ones whose filled level lay within 0.3 eV of the conduction edge, three of 13 from there to 0.7, and seven of nine at +1 within 0.6, but none of 13 deeper forms. With electrons kept at the defect, 39 levels moved by 0.05 eV (root mean square; 4% of that gap), and 81 formation energies by 0.06, but 20 others, in which more than five atoms move over 0.5 Å, by 0.18 (15%). At the same structures, 16 r²SCAN levels differed in VASP by 0.04 eV, and 40 formation energies by 0.07 (root mean squares; 3 and 5% of the gap). From each method's conduction edge, 29 levels lay on average 0.57 eV higher in r²SCAN than in the RPA with G₀W₀'s edge, and 0.40 higher in HSE06 (19 and 14% of G₀W₀'s gap). DD-PBE0's and HISS's differed from the RPA's by 2 and 5% of it (root mean squares), though their gaps are 17% wider. Where the ionised vacancy barely stays at its site, how far it settles depends on the search. ", "lab_check": "We found no measured thermodynamic level or formation energy of this defect in an amorphous film, so those and their trends with composition are unchecked. In crystalline ZnO, each method makes the vacancy deep, with no stable +1 charge, as is observed. Its filled level's depth there was 32% (1.0 eV) less than its absorption peak's energy in HSE06, which misses our bar of 0.8 eV, and 9 to 11% less in DD-PBE0 and HISS. With no bar set, 53 neutral vacancies' filled levels in amorphous InGaZnO₄ were compared with the mean optical depths of states in two sorts of transistor, which were put down to vacancies only by comparison with DFT. On average HSE06's were 17 and 31% too shallow, DD-PBE0's 36 and 13% too deep, and HISS's within 15%. HSE06's gap of amorphous InGaZnO₄ is 21% under measured ones, and DD-PBE0's and HISS's are 8 to 9% over.", "cell": {"atoms": "In48 Zn24 O96", "side_Å": 13.08, "film's_density_g/cm³": 6.48}, "site": "cell 8, site 113 (In3Zn), an O that was chosen at random, apart from its cell's others", "that_O_in_the_perfect_film": {"its_metals_(and_how_many_O_each_has)": "Zn at 2.04 Å (4 O), In at 2.14 Å (6 O), In at 2.17 Å (6 O), In at 2.21 Å (6 O)", "Bader_charge_e": -1.29, "electron's_potential_energy_over_the_mean_at_O_eV": 0.23, "atoms_within_3.5_Å_xyz": "O 0.00 0.00 0.00; Zn -0.49 1.21 -1.58; In 1.69 -0.91 0.94; In -2.03 -0.19 0.74; In 0.48 1.85 1.11; O 0.98 0.40 2.59; O -2.38 0.72 -1.34; O 2.63 1.01 0.39; O -1.51 1.64 1.80; O 0.67 2.66 -0.86; O -2.35 -2.06 -0.39; O 0.06 -1.42 -2.82; O -1.73 -1.42 2.44"}, "cell's_gap_eV": {"r²SCAN": 0.83, "HSE06": 1.89, "DD-PBE0": 2.54, "HISS": 2.77, "HSE06, relaxed": 1.99}, "calculated_static_permittivity_in_the_correction": 14.2, "charges": [{"charge": "+2", "starting_structures": "25", "has_settled_at_another_O_site": {"its_metals_(and_how_many_O_each_has)": "Zn at 1.96 Å (4 O), In at 2.07 Å (5 O), In at 2.18 Å (5 O)", "Bader_charge_e": -1.27, "electron's_potential_energy_over_the_mean_at_O_eV": 0.45}, "from_the_chosen_site_Å": 4.21, "film's_change": {"furthest_move": "O by 2.56 Å", "move_over_0.5_Å": "9 O, 4 In and 1 Zn", "bonds_broken": "8 In–O and 4 Zn–O", "bonds_made": "13 In–O and 4 Zn–O"}, "atoms_within_3.5_Å_xyz": "O 1.81 -0.48 -0.27; In 0.23 1.34 -1.55; Zn -1.39 -1.64 -1.02; O -0.89 -0.29 -2.34; O 1.12 2.30 0.00; O -0.83 1.29 2.52; In 2.07 -1.34 1.69; Zn 1.71 -2.23 -1.13; O 0.22 -2.05 2.22; In 2.90 1.26 0.22; O -3.01 -1.12 -0.18; O -0.15 -3.07 -1.12; Zn -1.39 2.71 1.42", "formation_energy_eV": {"r²SCAN": 1.18, "HSE06": 1.4, "DD-PBE0": 1.99, "HISS": 2.4, "HSE06, relaxed": 1.46}, "of_which_the_images'_correction_in_r²SCAN_eV": 0.27, "formation_energy_at_the_chosen_site,_before_it_settles_eV": {"r²SCAN": 2.03, "HSE06": 2.27, "DD-PBE0": 2.85, "HISS": 3.42}}, {"charge": "+1", "starting_structures": "3, of which 3 gave electrons to the conduction band", "no_form": "r²SCAN found none here, and the hybrids weren't tried."}, {"charge": "0", "starting_structures": "35, of which 16 gave electrons to the conduction band", "trapped_electrons": {"of_the_highest_filled_level": "In with 4 O has 27% (and gains 0.84 e), In with 5 O has 7% (and gains 0.17 e)", "closest_of_those_metals": "In–In at 3.24 Å, against 3.79 in the perfect film"}, "film's_change": {"furthest_move": "Zn by 0.85 Å", "move_over_0.5_Å": "1 Zn and 1 In", "bonds_made": "1 Zn–O"}, "atoms_within_3.5_Å_xyz": "In 1.15 -0.96 0.53; In -2.00 -0.19 0.67; In 0.69 1.94 1.16; O -1.35 1.65 1.53; Zn -0.87 1.98 -1.59; O 2.53 1.00 0.31; O 0.98 0.41 2.57; O -2.33 0.71 -1.37; O 0.69 2.75 -0.81; O 0.07 -1.42 -2.76; O -2.35 -2.06 -0.41; O -1.83 -1.27 2.44; O 2.62 -2.28 -0.07", "trapped_electrons'_Kohn–Sham_level_eV": {"r²SCAN": -0.17, "HSE06": -0.59, "DD-PBE0": -1.19, "HISS": -0.95, "HSE06, relaxed": -0.8}, "formation_energy_eV": {"r²SCAN": 3.4, "HSE06": 3.17, "DD-PBE0": 3.19, "HISS": 3.64, "HSE06, relaxed": 3.15}}], "level_(+2/0)_from_the_conduction_edge_eV": {"r²SCAN": 1.11, "HSE06": 0.88, "DD-PBE0": 0.6, "HISS": 0.62, "HSE06, relaxed": 0.84}, "stable_charge_at_the_conduction_edge,_before_any_hop": {"r²SCAN": "+2", "HSE06": "+2", "DD-PBE0": "+2", "HISS": "+2", "HSE06, relaxed": "+2"}, "those_methods_agree_on_it": true, "levels_with_every_charge_at_the_chosen_site_eV": {"(+2/0)": {"r²SCAN": 0.68, "HSE06": 0.45, "DD-PBE0": 0.17, "HISS": 0.11}}, "notes": ["At charge +2, the film doesn't go back once the defect is undone, but in r²SCAN stays 0.18 eV over where it began.", "At charge 0, in r²SCAN, the highest filled level lies over the conduction edge or within 0.3 eV of it, so in a larger cell the band may take its electrons.", "At charge 0, r²SCAN's search found a way under 0.2 eV high on which it gives electrons to the conduction band."], "note_on_the_runs": "A run of rough relaxations has up to four, with the time of all and the steps of the longest.", "run_times": ["rough r²SCAN relaxations of a search, in our DFT code, 20 runs (167 to 168 atoms): 53 to 586 s each on 4 vCPUs (AMD EPYC).", "relaxations with a learned potential, and not DFT, 2 runs (167 atoms): 5 to 9 s each on one shared H100.", "rough r²SCAN relaxations of a search, in our DFT code, 22 runs (167 to 168 atoms): 87 to 637 s each on 8 vCPUs (AMD EPYC).", "r²SCAN relaxation and single point, in our DFT code, 5 runs (167 to 168 atoms): 205 to 268 s each on 8 vCPUs (AMD EPYC).", "single points in HSE06, DD-PBE0, HISS, with the search for lower states, in our DFT code, 4 runs (167 to 168 atoms): 36 to 52 s each on one H200.", "HSE06 relaxation and single point, in our DFT code, 3 runs (167 to 168 atoms): 19 to 21 s each on one H200.", "HSE06 relaxation and single point, in our DFT code (167 atoms): 29 s on one H100.", "the molecule O₂ in each method, in our DFT code (2 atoms): 246 s on 8 vCPUs (AMD EPYC).", "r²SCAN force constants by finite differences, in our DFT code (168 atoms): 316 s on 8 vCPUs (AMD EPYC).", "single points in r²SCAN, HSE06, DD-PBE0, HISS, with the search for lower states, in our DFT code (168 atoms): 125 s on one H200.", "single points in HSE06, with the search for lower states, in our DFT code (168 atoms): 38 s on one H200."]}